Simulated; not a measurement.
{"formula": "RbKCO3", "space_group": "C2/c", "property": "relaxed structure and formation energy", "method": {"name": "r²SCAN", "program": "dft", "known_error": "On oxides and halides in our tests, it missed measured formation enthalpies by 0.07 eV per atom and volumes by 1% on average. Its competing phases and elements may have used any of our builds. Put on one zero, their energies agreed within 0.13 meV per atom in nine of ten, but about one magnetic run in fifty ended in another state."}, "notes": ["A learned potential took the relaxation's first steps, and DFT finished it. No distortion of lower symmetry was looked for, except any that an order of spins or orbitals brings, so the crystal may be unstable against one.", "The hull is built from a list of measured and predicted phases of these elements, in the same method. Most of those were relaxed by a learned potential and then loosely by DFT, which in a few left the potential's cell as it was.", "A label such as O1 counts that element's sites, in the structure's order.", "The formation energy is relative to bcc Rb, bcc K, graphite and O₂ molecules.", "Our list of phases has no other structure of this formula, so none was compared.", "The gap in r²SCAN is typically 20 to 30% too narrow, by our tests."], "caution": "Some of these results are doubtful; see the notes after them.", "structure": {"cell": {"a": 5.828, "b": 10.193, "c": 6.679, "beta": 97.56}, "sites": [["Rb", "4e", 0, 0.332, 0.25], ["K", "4a", 0, 0, 0], ["C", "4e", 0, 0.6654, 0.25], ["O", "4e", 0, 0.7922, 0.25], ["O", "8f", 0.1787, 0.3978, 0.705]], "relaxed_in": "r²SCAN", "before_relaxation": {"source": "a calculated one, made by putting other elements into a structure from the Materials Project or the Crystallography Open Database and relaxing it with the learned potential PET-OMat", "space_group": "C2/c", "cell": {"a": 5.896, "b": 10.268, "c": 6.956, "beta": 96.89}, "sites": [["Rb", "4e", 0, 0.3339, 0.25], ["K", "4a", 0, 0, 0], ["C", "4e", 0, 0.6674, 0.25], ["O", "4e", 0, 0.7946, 0.25], ["O", "8f", 0.18, 0.3961, 0.7081]]}}, "values": {"formation_energy_eV_per_atom": -1.907, "energy_above_hull_meV_per_atom": 0, "cohesive_energy_eV_per_atom": 4.86, "band_gap_eV": 4.56, "gap_is_direct": true, "least_direct_gap_eV": 4.56, "density_g_per_cm3": 3.12, "volume_Å3_per_atom": 16.39, "magnetic_order": "none", "dimensions_of_bonding": 3, "is_polar": false, "nearest_neighbours_Å": {"C–O": 1.29, "K–O": 2.67, "Rb–O": 2.94}, "neighbours": {"Rb": "10 O (8 at 2.94 to 3.15 and 2 at 3.57 Å) and 5 C (2 at 3.34, 2 at 3.37 and 1 at 3.40 Å) [2 more O at 3.97 Å]", "K": "6 O (2 at 2.67, 2 at 2.70 and 2 at 2.74 Å) [KO₆ octahedron, angles 85 to 95°]", "C": "3 O at 1.29 Å and 5 Rb (2 at 3.34, 2 at 3.37 and 1 at 3.40 Å)", "O1": "1 C at 1.29 Å, 2 K at 2.70 Å and 4 Rb (2 at 2.94 and 2 at 3.57 Å)", "O2": "1 C at 1.29 Å, 2 K at 2.67 and 2.74 Å and 3 Rb (1 at 2.97, 1 at 2.99 and 1 at 3.15 Å)"}, "shortest_distances_of_other_pairs_Å": {"K–K": 3.34, "Rb–K": 3.6}, "lowest_mixture_of_other_formulas": [{"formula": "K2CO3", "space_group": "P2_1/c", "share_of_atoms": 0.5, "formation_energy_eV_per_atom": -1.914, "structure_is_from": "the Materials Project"}, {"formula": "Rb2CO3", "space_group": "P2_1/c", "share_of_atoms": 0.5, "formation_energy_eV_per_atom": -1.885, "structure_is_from": "the Materials Project"}], "energy_above_that_mixture_meV_per_atom": -8}, "notes_on_the_results": {"notes": ["In a separate calculation of its elastic constants at 0 K, a strain lowered the structure's energy, so it came out mechanically unstable. These values are for it undistorted.", "No moments survive from a start with parallel spins.", "The band gap is direct, at Γ."]}, "run_times": {"relaxation_and_ground_state": ["The learned potential PET-MAD, first guess at the structure, which DFT may not use (12 atoms): 18 s on 4 vCPUs (Intel Xeon).", "r²SCAN single point, 2 runs (12 atoms): 21 s (60 k-points, spin-polarised) and 23 s (245 k-points) on 4 vCPUs (Intel Xeon Platinum 8488C).", "r²SCAN relaxation (12 atoms, 60 k-points, 5 steps): 8 s on 4 vCPUs (AMD EPYC 9R45).", "r²SCAN single point with band energies, 2 runs (12 atoms, 60 k-points): 6 s (bands at 5 k-points) and 21 s (bands at 97 k-points) on 4 vCPUs.", "Together these used 6.5 vCPU-minutes."]}}